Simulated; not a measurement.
{"formula": "MnFe5Ge3", "space_group": "P-31m", "property": "magnetic ground state among collinear orders", "method": {"name": "r²SCAN", "program": "dft", "known_error": "On metals of V to Ni other than oxides and halides in our tests, it told rightly whether a magnet has a net moment or is an antiferromagnet in 82 of 96, made strong magnets' net moments 14% too large on average, and gave moments to 13 of 22 that have no magnetic order. Its competing phases and elements may have used any of our builds. Put on one zero, their energies agreed within 0.13 meV per atom in nine of ten, but about one magnetic run in fifty ended in another state."}, "notes": ["The moments are spins alone, and a site's is that within a sphere whose radius is about 0.4 of its atom's shortest bond.", "A label such as Mn1 counts that element's sites, in the structure's order.", "Moments that are too large can reverse the polarisation's sign, as they do in iron.", "r²SCAN puts the magnetic metals Cr, Fe and Co too low in energy beside many of their compounds, so one that has been made can seem unstable, most of all where that element is among its competing phases.", "In our tests r²SCAN made most magnetic metals' net moments too large, a few by over half. A weak moment can be several times too large, and even a large one may not be real."], "caution": "Some of these results are doubtful; see the notes after them.", "values": {"magnetic_order": "ferrimagnetic", "kind_of_order_is_decided_in_this_method": false, "net_moment_μB_per_formula_unit": 11.29, "magnetisation_T": 1.16, "site_moments_μB": {"Mn1": 3.02, "Mn2": -3.43, "Fe1": 2.88, "Fe2": 2.68, "Fe3": 2.16, "Ge": -0.06}, "spin_polarisation_at_fermi_level_percent": -43, "list_of_orders": [{"order": "the ground state's order (spins opposed in none of the Fe1–Fe3 pairs at 2.56 Å, all of the Mn1–Mn2 pairs at 2.58 Å and none of the Fe1–Fe2 pairs at 2.58 Å)", "energy_meV_per_magnetic_atom": -15.2}, {"order": "parallel spins", "energy_meV_per_magnetic_atom": 0}, {"order": "spins opposed in none of the Fe1–Fe3 pairs at 2.56 Å, half of the Mn1–Mn2 pairs at 2.58 Å and half of the Fe1–Fe2 pairs at 2.58 Å", "energy_meV_per_magnetic_atom": 12.0}, {"order": "Fe opposed to Mn", "energy_meV_per_magnetic_atom": 52}, {"order": "spins opposed in all of the Fe1–Fe3 pairs at 2.56 Å, none of the Mn1–Mn2 pairs at 2.58 Å and none of the Fe1–Fe2 pairs at 2.58 Å", "energy_meV_per_magnetic_atom": 158}]}, "structure": {"cell": {"a": 7.124, "c": 5.147}, "sites": [["Mn", "1a", 0, 0, 0], ["Mn", "1b", 0, 0, 0.5], ["Fe", "2c", "1/3", "2/3", 0], ["Fe", "2d", "1/3", "2/3", 0.5], ["Fe", "6k", 0.3371, 0, 0.1997], ["Ge", "6k", 0.3334, 0, 0.7191]], "relaxed_in": "r²SCAN", "starting_structure": "a calculated one from the Alexandria database"}, "ground_state": {"method": "r²SCAN", "program": "dft", "energy_above_hull_meV_per_atom": 106}, "notes_on_the_results": {"notes": ["By their coarse meshes of k-points, the list's energies can be several meV off.", "The polarisation is averaged over about 0.1 eV, and is negative since it favours the minority spin.", "The magnetic order is undecided, since the runs disagree on how the lowest states rank. One of them has a net moment of 9.4 μB per formula unit, and the values are for another. Spins are opposed in all of the Mn1–Mn2 pairs at 2.57 Å and in none of the Fe1–Fe3 pairs at 2.58 Å.", "This is the lowest state found from 64 collinear starts. The list's distances and energies, per Mn or Fe atom, are from rougher runs with fewer k-points, on the structure relaxed from parallel spins. With the two compared states relaxed and with the full k-points, this state lies 18.0 meV per Mn or Fe atom below parallel spins. The list leaves out further states, from +18.3 up."]}}